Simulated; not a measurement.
{"formula": "Sr3CaO4", "space_group": "Cmmm", "property": "point defect", "of": {"defect": "Sr on Ca's site"}, "method": {"name": "r²SCAN supercell at one k-point, searched from several starting structures in PBEsol, corrected for its size, and set against HSE06's band edges", "program": "VASP 6.6.1, with our DFT code for the band edges and the permittivity, and pydefect 0.10.1 for the correction"}, "notes": ["Charges from +2 to −2 were calculated, in a supercell of 48 atoms whose images lie 9.5 Å apart. There, at one mean-value k-point, away from Γ, VASP relaxed 17 defect structures with PBEsol, and then, with r²SCAN, the best at each charge that the defect held. A relaxation stops, often at its first step in the second functional, once it is predicted to gain under 4 meV more in the first or 8 meV in the second, and that gain is counted. One that runs out of steps may have up to 50 meV left. The size correction (after Kumagai and Oba) uses a static permittivity of 17.9 to 18.6 by axis.", "O₂ is taken as no richer than at 1000 K and 1 bar, and all else is at 0 K.", "An electron that might trap itself beside it wasn't sought. Only the nearest neighbours are listed, so longer bonds may be left out. HSE06 often makes so wide a gap too narrow, by a few tenths of an eV or, in the widest, by over 2 eV, so levels may lie further from one edge or both than is given, and one just inside the true gap may be missed. The edges' error also passes into the formation energies of charged states, and of those with a shallow or localised carrier.", "The remaining notes are on the crystal's structure and ground state.", "The gap in r²SCAN is typically 20 to 30% too narrow, by our tests."], "caution": "Some of these results are doubtful; see the notes after them.", "values": {"host_band_gap_eV": 4.81, "stable_charges": [0], "transition_levels": [], "formation_energy_with_fermi_level_at_valence_band_top_eV": {"0": -0.18}, "formation_energy_with_fermi_level_in_mid_gap_eV": -0.18, "growth_for_these_energies": {"favours_the_defect": "most", "chemical_potentials_from_elements_at_0_K_eV": {"Sr": 0.0, "Ca": -0.49}, "in_equilibrium_with": ["the phases into which the crystal would decompose, in its place", "solid CaO from the Materials Project", "solid SrO from the Materials Project"]}}, "structure": {"cell": {"a": 7.181, "b": 10.146, "c": 3.587}, "sites": [["Sr", "2a", 0, 0, 0], ["Sr", "4f", 0.25, 0.25, 0.5], ["Ca", "2b", 0.5, 0, 0], ["O", "4h", 0.2589, 0, 0.5], ["O", "4i", 0, 0.2551, 0]], "relaxed_in": "r²SCAN", "starting_structure": "a calculated one from the Alexandria database"}, "ground_state": {"method": "r²SCAN", "program": "our DFT code", "energy_above_hull_meV_per_atom": 27, "magnetic_order": "none"}, "notes_on_the_results": {"notes": ["Its formation energy is below zero at every Fermi level, so either the crystal takes up this defect in bulk, or a competing phase that would limit it isn't listed.", "Aligned by the mean electrostatic potential, HSE06's valence-band top lies 0.75 eV below r²SCAN's, and its conduction-band bottom 0.32 eV above r²SCAN's, whose gap is 3.74 eV with the supercell's settings. Unless it is said below, a deep level stays put while those edges move, so its depth changes by that edge's shift.", "At a charge of 0, it has 6 O at 2.56 Å, where Ca had 6 O at 2.49 Å. At a charge of +1 the defect has the localised hole. 73% of its orbital is on one O. The O's 6 bonds to Sr, of 2.52 to 2.56 Å, lengthen by between 0.08 and 0.12 Å.", "These energies put the crystal 27 meV per atom above its competing phases of other formulas, which is within the functional's error, so it is taken as level with them, which narrows the chemical potentials' range or fixes them.", "The following capture's numbers are only for information, and aren't settled, since the energy of one of its two charges isn't. At a charge of +1 the defect can capture an electron from the conduction-band bottom, which frees 4.52 eV. The atoms then move, by 2.4 amu^½ Å in mass-weighted distance, and give 1.09 eV to phonons, so the emission peaks at 3.43 eV. Of that relaxation, 0.46 eV is the correction for the cell's size, mostly for the ions' polarisation beyond it. The motion and its forces are only those within the cell. By the forces that set off that motion, the phonons' mean energy is 42 meV, and so the Huang–Rhys factor is 26. That makes the band 0.50 eV wide at half its height in the cold, and 0.61 eV at 300 K. The two states' parabolas cross 2.7 eV up, which is the classical barrier to capture without light. Any error in HSE06's gap passes into these energies.", "A hole traps itself beside it by 0.30 eV, and in the perfect crystal by 0.36 eV, so the defect hardly binds it, and the energy and levels at a charge of +1 aren't counted.", "These numbers aren't settled, and are only for information. With the Fermi level at the valence-band top, the formation energy came out at 1.19 eV at a charge of +2 and −0.48 eV at +1. A localised carrier's energy is from an orbital of the distorted cell without it, and moves with its band edge from r²SCAN to HSE06. Counted from the valence-band top, the runs put the level (+1/0) at 0.30 eV."], "on_the_method": {"known_error": "This sort of defect wasn't checked systematically, but donors' levels deeper than 0.1 eV were 0.4 eV from measured ones on average, and anion vacancies' 0.6 eV; formation energies were 0.5 eV off for Schottky and Frenkel pairs, nearly all in halides, and a like calculation of neutral oxygen vacancies was 0.8 eV off."}}, "run_times": {"this_property": ["Our DFT code, r²SCAN single point (8 atoms, 80 k-points): 5 s on 4 vCPUs (AMD EPYC).", "Our DFT code, HSE06 single point with band energies, 2 runs (8 atoms, 54 k-points, bands at 1 k-point): 17 to 18 s each on 16 vCPUs (AMD EPYC).", "Our DFT code, r²SCAN single point with band energies (8 atoms, 128 k-points, bands at 4 k-points): 6 s on 4 vCPUs (AMD EPYC).", "Our DFT code, r²SCAN DFPT Γ-point phonons, permittivity and Born charges with their ground state (8 atoms, 80 k-points, further k-points of its own for the field's response): 9 s on 16 vCPUs (AMD EPYC).", "pydefect, finite-size charge corrections, 17 runs: 2 to 3 s each on 4 vCPUs, summing to 36 s.", "Its runs, timed or not, include those on the perfect crystal, and any on an element, but not those behind its hull of competing phases."]}}